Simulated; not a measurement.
{"formula": "MnN4H8Cl2", "space_group": "C2/m", "property": "magnetic ordering temperature, exchange couplings and magnons", "method": {"name": "r²SCAN+rVV10 fit to collinear orders' energies, with a classical Monte Carlo", "program": "The DFT code and UppASD 6.0.2", "known_error": "On insulators in our tests, it came within a quarter of the measured ordering temperature for 8 of 17, and was mostly too high."}, "notes": ["The couplings are from the energies of collinear orders, with the relaxed crystal held. 10 runs were made, in cells of up to 30 atoms. The k-meshes have 36 to 45 points.", "The Curie–Weiss temperature is much rougher than an ordering temperature, and can have the wrong sign where couplings compete.", "A coupling's neighbours are the number of such pairs that an atom of its first site has, on average.", "With the same couplings, quantum spins S would have mean-field and Curie–Weiss temperatures (S + 1)/S times as large as these classical ones.", "For Cr, Mn, Fe and Ni, r²SCAN's couplings are about 1.2 to 2.2 times too strong (judging by Alaei et al., arXiv:2504.15764). Classical spins order too low, which partly hides that in the temperature.", "The remaining notes are on the crystal's structure and ground state.", "Without a U, the gap in r²SCAN+rVV10 of a compound with moments on an open d shell can be several times too narrow.", "r²SCAN+rVV10 can choose the wrong magnetic order, or give one to a crystal that really has none."], "caution": "Some of these results are doubtful; see the notes after them.", "values": {"neel_temperature_K": 1.4, "mean_field_temperature_K": 3.9, "curie_weiss_temperature_K": -6.9, "model_keeps_the_order": true, "magnon_bandwidth_meV": 0.55, "fastest_magnon_speed_km_per_s": 0.5, "mean_spins_with_what_they_induce_μB": {"Mn": 5.0}, "chief_couplings": [{"pair": "Mn–Mn", "distance_Å": 4.25, "neighbours": 2, "spins": "opposed", "J_meV": -0.12}, {"pair": "Mn–Mn", "distance_Å": 5.98, "neighbours": 4, "spins": "half opposed", "J_meV": -0.09}, {"pair": "Mn–Mn", "distance_Å": 6.53, "neighbours": 4, "spins": "half opposed", "J_meV": -0.1}, {"pair": "Mn–Mn", "distance_Å": 7.96, "neighbours": 2, "spins": "opposed", "J_meV": -0.38}]}, "structure": {"cell": {"a": 8.927, "b": 7.96, "c": 4.25, "beta": 107.17}, "sites": [["Mn", "2a", 0, 0, 0], ["N", "8j", 0.0518, 0.1982, 0.3979], ["H", "8j", 0.0531, 0.3151, 0.2993], ["H", "8j", 0.1607, 0.1749, 0.5547], ["Cl", "4i", 0.2896, 0, 0.0265]], "relaxed_in": "r²SCAN+rVV10", "starting_structure": "a measured one from the Crystallography Open Database"}, "ground_state": {"method": "r²SCAN+rVV10", "program": "dft", "energy_above_hull_meV_per_atom": 145, "magnetic_order": "antiferromagnetic"}, "notes_on_the_results": {"notes": ["They are fitted to E = −Σ J e·e over pairs of unit vectors, so a positive J favours parallel spins. There are 4 couplings, out to 8.0 Å, which take in those of longer bonds. The fit misses the energies by 0.01 meV per spin, where those energies span 1.4 meV per spin.", "All of one atom's couplings add up to: Mn +1.00 meV. In such a sum each counts as positive where it favours this order. In the model, parallel spins lie 1.4 meV per spin above this order, with the structure held.", "In the model this order is stable against every small turn, so no spiral, canting or other order lies lower.", "In one direction its order has next to no stiffness, since its layers or chains are hardly coupled or since couplings cancel, and a lone layer or chain of such spins never quite orders. So the Monte Carlo's figure is only an estimate: the temperature at which the order spreads across the finite sample that was simulated, or across one of its layers. Whether and where the real crystal orders would depend on its anisotropy and on quantum fluctuations, which are left out.", "The magnons are from linear spin-wave theory without anisotropy. The long waves' speed in the slowest direction couldn't be settled."]}, "run_times": {"this_property": ["r²SCAN+rVV10 single point, 10 runs (30 atoms, spin-polarised): from 6 s to 9 s (both of those: 36 k-points) on 16 vCPUs (AMD EPYC), summing to 75 s.", "UppASD, classical Heisenberg Monte Carlo temperature scan with the model's ground state and spin waves (2 spins and 12 couplings per cell, supercells of some thousands of spins): 27 s on 16 vCPUs (AMD EPYC).", "Together these used 27 vCPU-minutes."]}}